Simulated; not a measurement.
{"formula": "Tl3Bi(PO4)2", "space_group": "P-3m1", "property": "spin–orbit splittings at the band edges", "method": {"name": "r²SCAN with spin–orbit coupling", "program": "dft", "known_error": "In our tests on 11 semiconductors with no atom heavier than tellurium, r²SCAN's split-off energies were typically 5% under the measured ones (in Carrier and Wei, arXiv:cond-mat/0403409), while its gaps are usually too narrow, and its spin splittings have had only one test against measurement (Sakano et al., arXiv:1205.3005)."}, "notes": ["The bands, and so the gap, were made self-consistent with spin–orbit coupling, with no atom moved.", "The crystal has an inversion, which with time reversal keeps every level twofold, so no band's spins are split.", "Coordinates of k are in the reciprocal axes of the conventional cell.", "The remaining notes are on the crystal's structure and ground state.", "With spin–orbit coupling a gap in r²SCAN is usually too narrow, so it needn't be nearer the real one than the gap without."], "structure": {"cell": {"a": 5.749, "c": 8.153}, "sites": [["Tl", "1a", 0, 0, 0], ["Tl", "2d", "1/3", "2/3", 0.235], ["Bi", "1b", 0, 0, 0.5], ["P", "2d", "1/3", "2/3", 0.7385], ["O", "2d", "1/3", "2/3", 0.925], ["O", "6i", 0.1862, 0.8138, 0.6752]], "relaxed_in": "r²SCAN", "starting_structure": "a calculated one from the Alexandria database"}, "values": {"r²SCAN_gap_without_the_coupling_eV": 3.97, "r²SCAN_gap_with_the_coupling_eV": 3.5, "valence_top_at": "near k = (0.4, 0.21, 0.5)", "conduction_bottom_at": "Γ", "valence_spin_splitting_meV": 0, "valence_spin_splitting_coefficient_α_eV_Å": 0, "conduction_spin_splitting_meV": 0, "conduction_spin_splitting_coefficient_α_eV_Å": 0}, "ground_state": {"method": "r²SCAN", "program": "dft", "energy_above_hull_meV_per_atom": 63, "magnetic_order": "none"}, "notes_on_the_results": {"notes": ["Without the coupling, neither edge is a threefold level that lies clear of the other bands, so no split-off energy is given.", "The remaining notes are on the crystal's structure and ground state.", "Without spin–orbit coupling, a wide gap in r²SCAN of an oxide of Bi is typically within about 10% of the measured edge of absorption."]}, "run_times": {"this_property": ["r²SCAN+SOC single point with band energies (14 atoms, 48 k-points, with a search for the band edges over many further k-points): 14 s on 16 vCPUs (Intel Xeon)."]}}